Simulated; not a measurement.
{"formula": "CsSmGeSe4", "space_group": "P2_12_12_1", "property": "the gap in a hybrid that is tuned to an exact condition in this crystal", "method": {"name": "an optimally tuned hybrid, starting from the crystal as relaxed in r²SCAN+rVV10", "program": "Our DFT code; Quantum ESPRESSO 7.5 and the patched development version 8.0dev_s227 for the tuning; Wannier90 4.0.3", "run_in": "an optimally tuned hybrid", "in_general": "It is a PBE-based variant of Wing et al.'s hybrid (arXiv:2012.03278). Exact exchange has a share 1/ε∞ at long range. At short range it is tuned until removing an electron from a valence Wannier function costs its level's depth. Elements beyond Ni bring spin–orbit coupling. On 16 simple solids' measured cells, ours missed measured gaps by 0.13 eV on average, 0.4 at worst, allowing for omitted zero-point motion. Quantum ESPRESSO gives the energies, Wannier90 the function, pydefect the images' term and our DFT code the bands. Our own scripts find the share and the function's level and spread, and take spin–orbit coupling and off-mesh edges from a simpler hybrid.", "caveats": ["With r²SCAN's permittivity in place of a hybrid's, this version's gaps lay 0.1 eV under the published method's on average in 16 solids, and 0.3 eV under at most.", "Our PAW files hold the 4f electrons of Sm in the core, as those of a trivalent ion, so its 4f moments and levels are left out unless a method treats that shell by name."]}, "notes": ["The crystal as relaxed in r²SCAN+rVV10 was calculated, with no atom moved, in a hybrid based on PBE whose share of exact exchange changes smoothly with the distance between electrons, from one value to another, and is half-way at 1.3 Å. That distance, set by a range parameter of 0.2 per bohr, is held fixed. Quantum ESPRESSO and Wannier90 tuned the share, and our DFT code gave the bands.", "The 4f electrons of Sm are held in the core, so this is the gap between the other bands, and any 4f level inside it is missed. The hybrid's stated error wasn't measured on such crystals.", "Our DFT code can't include spin–orbit coupling with that core."], "values": {"band_gap_by_the_optimally_tuned_hybrid_in_eV": 3.24, "excess_of_the_least_direct_gap_over_the_band_gap_by_the_optimally_tuned_hybrid_in_eV": 0.07, "tuned_share_of_exact_exchange_at_short_range_in_%": 35.2, "spread_of_the_Wannier_function_that_it's_tuned_on_in_Å²": 2.66}, "structure": {"cell": {"a": 6.713, "b": 7.075, "c": 18.255}, "sites": [["Cs", "4a", -0.0012, 0.0085, 0.0304], ["Sm", "4a", 0.2066, 0.5165, 0.7265], ["Ge", "4a", 0.2113, 0.0186, 0.336], ["Se", "4a", 0.0541, 0.7385, 0.8568], ["Se", "4a", 0.0636, 0.5154, 0.0867], ["Se", "4a", 0.0953, 0.2574, 0.8498], ["Se", "4a", 0.1037, 0.0812, 0.2161]], "relaxed_in": "r²SCAN+rVV10", "starting_structure": "a measured one from the Crystallography Open Database"}, "notes_on_the_results": {"notes": ["At long range the share is 18.8%, the inverse of the electronic permittivity, which by perturbation theory in r²SCAN is 5.31, the mean of the principal values 4.36, 5.76 and 5.81.", "The share at short range was tuned on a Wannier function of the topmost isolated valence bands (11 per formula unit). Of the functions nearest to Se, which make up 92% of the levels near the valence top, it had the highest mean level in a first trial. Its centre is at Se, and its spread is 2.66 Å².", "In exact theory, taking an electron out of the highest filled level costs just that level's depth. A solid's bands are too spread out to show whether a hybrid obeys this, so it is asked of the function. In a cell of 56 atoms, with 0.24 eV added for the hole's periodic images, taking the electron out cost 0.13 eV more than the depth at a share of 28%, and within 0.01 eV of the depth at a share of 35%. A straight line through those gives the tuned share, 35.2%. An error of a tenth in the images' term would move that by 1.3 points.", "Band gap in the tuned hybrid, without spin–orbit coupling: 3.24 eV, indirect, from Γ to the zone-boundary point k = (0.5, 0, 0). The least direct gap is 3.30 eV, at Γ. Here k is in the reciprocal axes of the conventional cell."]}, "run_times": {"this_calculation": ["Our DFT code, r²SCAN DFPT permittivity and Born charges with their ground state (28 atoms, 18 k-points, 4×4×4 k-mesh for the field's response in a reduced basis): 20 min on 16 vCPUs (Intel Xeon).", "pydefect, image-charge correction: 2 s on 4 vCPUs (Intel Xeon).", "Our DFT code, PBE-based global hybrid single point with band energies (28 atoms, 12 k-points, bands at 7 k-points): 7.7 min on 32 vCPUs (AMD EPYC).", "Our DFT code, range-separated hybrid single point (28 atoms, 12 k-points): 5.0 min on 32 vCPUs (Intel Xeon)."]}}